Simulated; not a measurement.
{"formula": "Na3BiNp2Se6", "space_group": "C2/m", "property": "Bader charges", "method": {"name": "r²SCAN+rVV10, with Bader's analysis of the density", "program": "our DFT code", "known_error": "In our tests on over 100 crystals, our DFT code's and VASP's mean charges of an element differed by 0.01 e in the median, and by about 0.3 e at most, in perchlorates, where our DFT code's match a calculation with all the electrons."}, "notes": ["A Bader charge is not an oxidation state: in a salt it's usually smaller, and in an alloy it also counts how the atoms share the space.", "Our own script averages the atoms' charges, and gives any maximum of the density on a bond between two like atoms of a non-metal or metalloid to those atoms.", "The values leave out spin–orbit coupling.", "The remaining notes are on the crystal's structure and ground state.", "A partly filled 5f shell has several states in r²SCAN, and a calculation can end in one that is up to 0.1 eV per atom above the lowest, with another gap and another ranking of the magnetic orders.", "The ground state's moments on neptunium are the spins alone, without the orbital moments that spin–orbit coupling brings. The real moments on neptunium, and their order, may be quite different, or they may vanish.", "r²SCAN puts the filled 5f levels of neptunium too high and the empty ones too low, so the real gap may be much wider than r²SCAN's.", "r²SCAN+rVV10 can choose the wrong magnetic order, or give one to a crystal that really has none."], "caution": "The crystal's structure or ground state is in some doubt; see the notes after the results.", "values": {"mean_charges_e": {"Na": 0.86, "Bi": 1.19, "Np": 1.79, "Se": -1.22}, "mean_basin_volumes_Å3": {"Na": 9.7, "Bi": 23.4, "Np": 22.1, "Se": 37.2}}, "structure": {"cell": {"a": 7.347, "b": 12.654, "c": 7.288, "beta": 109.37}, "sites": [["Na", "2a", 0, 0, 0], ["Na", "4g", 0, 0.3372, 0], ["Bi", "2d", 0, 0.5, 0.5], ["Np", "4h", 0, 0.1684, 0.5], ["Se", "4i", 0.246, 0, 0.7384], ["Se", "8j", 0.2473, 0.3334, 0.7409]], "relaxed_in": "r²SCAN+rVV10", "starting_structure": "a calculated one from the Alexandria database"}, "ground_state": {"method": "r²SCAN+rVV10", "program": "our DFT code", "energy_above_hull_meV_per_atom": 2, "magnetic_order": "antiferromagnetic", "kind_of_order_is_decided_in_this_method": false}, "notes_on_the_results": {"notes": ["The remaining notes are on the crystal's structure and ground state.", "Its orders lie further apart than couplings of spins could put them, mostly by their fillings of the 5f orbitals, so the order is in doubt."]}, "run_times": {"this_property": ["Our DFT code, r²SCAN+rVV10 single point with Bader charges (24 atoms, 80 k-points, spin-polarised): 11 min on 16 vCPUs (Intel Xeon)."]}}